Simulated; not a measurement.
{"series": "Core levels after adsorption of the methylsilanes on bare NiSi(010), in the setting Pnma, whose b is the shortest axis", "what_changes": "the number of methyl groups", "about": "These values are gathered from the members' own records, and the series may have further members that aren't given here. A pair of members is compared in the methods that have both. The methods disagree on it if two put it in opposite orders, each by more than any stated margin, and it's otherwise too close to tell if one is within that margin. Signs are counted likewise. A percentage is null where the mean size is within the margin. Agreement between methods doesn't show that they're right.", "quantities": [{"quantity": "Si 2p3/2 binding energy from the Fermi level, in eV", "methods_and_checks": ["Plane-wave PAW DFT in VASP 6.6.1, as the difference of total energies with and without a core hole, corrected on a surface for the hole's periodic images. Each functional takes the same structure, which r²SCAN+rVV10 in our DFT code relaxed, mostly from a learned potential's proposal. Each element's binding energies are tied to one measured line, so the functionals' agreement on their size shows little, and it's their changes between members that test them. The runs have a frozen core, and on our test molecules r²SCAN's 2p shifts of Al, Si, P and S were on average 6 to 7% larger than all-electron PySCF's, by up to 0.6 eV, and some metals' were off by as large a share or more. A small shift whose initial- and final-state parts nearly cancel can be off by a larger one. A member with unlike atoms of an element gives the sort that its note names. Unless the quantity names an element, that atom can be of another element from one member to the next, as the one that binds comes first. Outside metals each face has its own zero, its vacuum level, so a change of binding energy between faces includes that of their potentials, and spectra wouldn't show it as it stands. Members can differ in their site and coverage, and their own records have the known errors."], "members": [{"member": "SiH4", "note": "2p3/2 of Si in SiH4, bonded to 4 H, and to 2 Ni of the surface; its sort is unchecked against measurements", "r²SCAN": 100.16, "RPBE": 100.19, "PBEsol": 100.19}, {"member": "SiHMe3", "note": "2p3/2 of Si in SiHMe3, bonded to H and 3 C; its sort is unchecked against measurements", "r²SCAN": 100.44, "RPBE": 100.44, "PBEsol": 100.41}], "agreement": {"margin": 0.1, "all methods": {"on_each_member's_sign": {"agree": 2, "disagree": 0}, "on_each_pair's_order": {"agree": 1, "disagree": 0}}, "RPBE against r²SCAN": {"on_each_member's_sign": {"agree": 2, "disagree": 0}, "on_each_pair's_order": {"agree": 1, "disagree": 0}, "mean_difference": 0.015, "mean_absolute_difference_as_percent_of_the_mean_size": 0.0, "mean_absolute_difference_in_changes_between_members_as_percent_of_their_mean_size": 10.7}, "PBEsol against r²SCAN": {"on_each_member's_sign": {"agree": 2, "disagree": 0}, "on_each_pair's_order": {"agree": 1, "disagree": 0}, "mean_difference": 0.0, "mean_absolute_difference_as_percent_of_the_mean_size": 0.0, "mean_absolute_difference_in_changes_between_members_as_percent_of_their_mean_size": 21.4}}}, {"quantity": "shift of the named atom's line from the free molecule's, in eV", "methods_and_checks": ["Plane-wave PAW DFT in VASP 6.6.1, as the difference of total energies with and without a core hole, corrected on a surface for the hole's periodic images. Each functional takes the same structure, which r²SCAN+rVV10 in our DFT code relaxed, mostly from a learned potential's proposal. Each element's binding energies are tied to one measured line, so the functionals' agreement on their size shows little, and it's their changes between members that test them. The runs have a frozen core, and on our test molecules r²SCAN's 2p shifts of Al, Si, P and S were on average 6 to 7% larger than all-electron PySCF's, by up to 0.6 eV, and some metals' were off by as large a share or more. A small shift whose initial- and final-state parts nearly cancel can be off by a larger one. A member with unlike atoms of an element gives the sort that its note names. Unless the quantity names an element, that atom can be of another element from one member to the next, as the one that binds comes first. Outside metals each face has its own zero, its vacuum level, so a change of binding energy between faces includes that of their potentials, and spectra wouldn't show it as it stands. Members can differ in their site and coverage, and their own records have the known errors."], "members": [{"member": "SiH4", "note": "2p3/2 of Si in SiH4, bonded to 4 H, and to 2 Ni of the surface; counted from free SiH4's Si bonded to 4 H; its sort is unchecked against measurements", "r²SCAN": -2.22, "RPBE": -2.37, "PBEsol": -2.18}, {"member": "SiHMe3", "note": "2p3/2 of Si in SiHMe3, bonded to H and 3 C; counted from free SiHMe3's Si bonded to H and 3 C; its sort is unchecked against measurements", "r²SCAN": -0.81, "RPBE": -0.94, "PBEsol": -0.86}], "agreement": {"margin": 0.1, "all methods": {"on_each_member's_sign": {"agree": 2, "disagree": 0}, "on_each_pair's_order": {"agree": 1, "disagree": 0}}, "RPBE against r²SCAN": {"on_each_member's_sign": {"agree": 2, "disagree": 0}, "on_each_pair's_order": {"agree": 1, "disagree": 0}, "mean_difference": -0.14, "mean_absolute_difference_as_percent_of_the_mean_size": 9.2, "mean_absolute_difference_in_changes_between_members_as_percent_of_their_mean_size": 1.4}, "PBEsol against r²SCAN": {"on_each_member's_sign": {"agree": 2, "disagree": 0}, "on_each_pair's_order": {"agree": 1, "disagree": 0}, "mean_difference": -0.005, "mean_absolute_difference_as_percent_of_the_mean_size": 3.0, "mean_absolute_difference_in_changes_between_members_as_percent_of_their_mean_size": 6.4}}}, {"quantity": "shift from the substrate's own line, of a surface atom that the species has changed, in eV", "methods_and_checks": ["Plane-wave PAW DFT in VASP 6.6.1, as the difference of total energies with and without a core hole, corrected on a surface for the hole's periodic images. Each functional takes the same structure, which r²SCAN+rVV10 in our DFT code relaxed, mostly from a learned potential's proposal. Each element's binding energies are tied to one measured line, so the functionals' agreement on their size shows little, and it's their changes between members that test them. The runs have a frozen core, and on our test molecules r²SCAN's 2p shifts of Al, Si, P and S were on average 6 to 7% larger than all-electron PySCF's, by up to 0.6 eV, and some metals' were off by as large a share or more. A small shift whose initial- and final-state parts nearly cancel can be off by a larger one. A member with unlike atoms of an element gives the sort that its note names. Unless the quantity names an element, that atom can be of another element from one member to the next, as the one that binds comes first. Outside metals each face has its own zero, its vacuum level, so a change of binding energy between faces includes that of their potentials, and spectra wouldn't show it as it stands. Members can differ in their site and coverage, and their own records have the known errors."], "members": [{"member": "SiH4", "note": "2p3/2 of surface Ni bonded to H and 5 Si, and to Si of the species; its sort is unchecked against measurements", "r²SCAN": -0.51, "RPBE": -0.48, "PBEsol": -0.46}, {"member": "SiHMe3", "note": "2p3/2 of surface Ni bonded to H and 4 Si; its sort is unchecked against measurements", "r²SCAN": -0.66, "RPBE": -0.64, "PBEsol": -0.62}], "agreement": {"margin": 0.1, "all methods": {"on_each_member's_sign": {"agree": 2, "disagree": 0}, "on_each_pair's_order": {"agree": 1, "disagree": 0}}, "RPBE against r²SCAN": {"on_each_member's_sign": {"agree": 2, "disagree": 0}, "on_each_pair's_order": {"agree": 1, "disagree": 0}, "mean_difference": 0.025, "mean_absolute_difference_as_percent_of_the_mean_size": 4.3, "mean_absolute_difference_in_changes_between_members_as_percent_of_their_mean_size": 6.7}, "PBEsol against r²SCAN": {"on_each_member's_sign": {"agree": 2, "disagree": 0}, "on_each_pair's_order": {"agree": 1, "disagree": 0}, "mean_difference": 0.045, "mean_absolute_difference_as_percent_of_the_mean_size": 7.7, "mean_absolute_difference_in_changes_between_members_as_percent_of_their_mean_size": 6.7}}}]}